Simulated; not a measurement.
{"material": "ZrAu3", "space_group": "Pmmn (59)", "method": "Plane-wave PAW DFT in our DFT code, on a perfect, fully ordered crystal, which may really be disordered, or stable only at another pressure or temperature. The main method, r²SCAN, relaxed it at 0 K within its space group, and searched its primitive cell for a lower electronic or magnetic state. Its Fermi surface is in r²SCAN, PBEsol, LAK (the meta-GGA of Lebeda, Aschebrock and Kümmel), HSE06 and r²SCAN with spin–orbit coupling, all from that structure and any moments, with no further search. Spin–orbit coupling is left out unless it's named. The interpolated bands were cut into sheets at a row of energies, for a thermal mean at 295 K, and Chambers's formula was summed over the electrons' semiclassical orbits on them, without magnetic breakdown. Except in any section on phonons, the scattering isn't calculated. Every state is assumed to have either the same mean free path λ or the same relaxation time, whose size then cancels from the weak-field Hall coefficient. In r²SCAN, PBEsol, LAK, HSE06 and r²SCAN with spin–orbit coupling the sheets are the program's coarser ones, since the run with the usual ones failed. The Hall tensors for assumed scattering in r²SCAN, PBEsol, LAK, HSE06 and r²SCAN with spin–orbit coupling, at 295 K, and any bands' parts of them, come instead from further runs, in which our own code summed the weak-field limit of Chambers's formula over the sheets' triangles, with no orbits. Those sheets were cut at the usual accuracy, though in PBEsol and LAK without the program's optional refinement.", "definitions": "The Hall tensor R is that of E = (R B) × J, and is negative for electrons. Its mean is a third of its trace. The Hall density is 1/|eR|, from that mean, and counts the carriers only for a single round pocket. ρλ is the resistivity times an equal path, and its mean is that of the mean conductivity. The Hall mobility is the size of the mean R over the mean resistivity, so in an anisotropic metal it mixes directions. It's left out where the anisotropy is extreme, or puts it above the mobility for every choice of axes. The ballistic conductance is per area of the named plane. x lies along a, y in the plane of a and b, and z at right angles to both.", "tests": "Our tests, as shares of a Hall tensor's largest component (or of 0.5e-10 m³/C, if that is more), for assumed scattering: in the main method, finer meshes and sheets moved about 4,000 metals' tensors at 0 K by a median 0.3%, about one in 100 by over 10%, and the worst by 56%. Our own sum over the triangles stands in for the orbits where the usual sheets failed, where ρλ differs over tenfold between directions, or where the tensors at 0 and 295 K lie very far apart. In PBEsol, VASP with BoltzTraP2 repeated 131 cells of up to 8 atoms within a median 2.5% for equal paths and 5% for equal times, though a tenth were over about 20% off, and the worst 73%. The finer settings moved the mean transverse magnetoresistance at 100 T nm by a median 0.3% of itself and up to 20%, where it's over 0.001%. HSE06's k-mesh is twice as coarse as the others', and neither it nor the phonons' meshes were tested.", "lab_check": "Our Hall coefficients missed their lab check, which was fixed beforehand for equal paths. In 15 nonmagnetic compounds at room temperature, two of them silicides and none an aluminide, the main method's differed from the measured ones by a median 59%, with one sign wrong, and 5 of 14 elements' signs were wrong too. For equal times the compounds' differed by 57%, with no sign wrong. With the phonons' own scattering they differed by 39%, with no sign wrong, in the 14 that gave a value. Most of the measurements are of films or were read off figures, and three doubtful ones were left out. Other studies of three of our worst misses, which we looked for only afterwards, differ from those used by up to tenfold and lie nearer to ours, so these figures may overstate our errors up to twofold.", "series": ["The Au–Zr system: Hall coefficients", "Crystals in Pmmn with 2+4 Au and 2 X in the primitive cell: Hall coefficients"], "doubts": ["Some of these results are doubtful; see the notes after them."], "with_the_phonons'_scattering": {"method": "The linearised Boltzmann equation was solved at 295 K, at each functional's own 0 K lattice and without spin–orbit coupling, with harmonic phonons and their couplings from density-functional perturbation theory. It leaves out thermal expansion, anharmonicity, defects and all other scattering. The mean free path is ρλ over the resistivity, averaged over three axes.", "by_method": {"r²SCAN": {"Hall_coefficient_1e-10_m3_C": {"field along a": -2.36, "field along b": -1.15, "field along c": -1.42, "mean": -1.64}, "resistivity_uohm_cm": {"along a": 32.1, "along b": 20.0, "along c": 42.5, "mean": 28.7}, "mean_free_path_nm": 4.89, "Hall_mobility_cm2_V_s": 5.7, "cell_lengths_A": [4.84, 6.139, 4.917]}}, "the_resistivity's_lab_check": "This method missed its lab check. At room temperature the main method differed from the measured phonon-limited resistivities of 10 compounds by a factor of 1.6 on average (7 too low). Studies of one compound can differ by 70%. It differed from 16 less certain values, most of which include defects' resistance, by a factor of 1.9 on average (15 too low)."}, "Hall_coefficient_at_295_K_for_assumed_scattering_1e-10_m3_C": {"r²SCAN": {"equal_mean_free_paths": {"field along a": -0.62, "field along b": 0.471, "field along c": 0.571, "mean": 0.141}, "equal_relaxation_times": {"field along a": -3.12, "field along b": -1.18, "field along c": -1.31, "mean": -1.87}}, "PBEsol": {"equal_mean_free_paths": {"field along a": -0.724, "field along b": 0.407, "field along c": 0.621, "mean": 0.101}, "equal_relaxation_times": {"field along a": -3.35, "field along b": -1.25, "field along c": -1.54, "mean": -2.05}}, "LAK": {"equal_mean_free_paths": {"field along a": -1.06, "field along b": 0.418, "field along c": 0.775, "mean": 0.044}, "equal_relaxation_times": {"field along a": -3.39, "field along b": -1.26, "field along c": -0.642, "mean": -1.76}}, "HSE06": {"equal_mean_free_paths": {"field along a": -0.422, "field along b": 0.582, "field along c": 0.668, "mean": 0.276}, "equal_relaxation_times": {"field along a": -2.98, "field along b": -1.07, "field along c": -1.63, "mean": -1.89}}, "r²SCAN with spin–orbit coupling": {"equal_mean_free_paths": {"field along a": -0.437, "field along b": 0.67, "field along c": 0.493, "mean": 0.242}, "equal_relaxation_times": {"field along a": -3.09, "field along b": -1.13, "field along c": -0.964, "mean": -1.73}}}, "its_mean_for_equal_paths": {"sign": "It's within 0.05e-10 m³/C of zero in at least one method, so its sign is unsure.", "range_across_methods_1e-10_m3_C": 0.232, "as_percent_of_their_mean_size": 140.0, "equal_times_give_the_opposite_sign_in": ["r²SCAN", "PBEsol", "HSE06", "r²SCAN with spin–orbit coupling"]}, "by_band_in_r²SCAN_for_equal_paths": {"about": "The bands near the Fermi level, upwards in energy, but for those with next to no part. Two that a screw axis sticks together on a face of the zone count as one.", "bands": [{"percent_of_the_conductivity": 0.0, "part_of_the_mean_Hall_coefficient_1e-10_m3_C": 0.007}, {"percent_of_the_conductivity": 94.6, "part_of_the_mean_Hall_coefficient_1e-10_m3_C": 1.13}, {"percent_of_the_conductivity": 5.4, "part_of_the_mean_Hall_coefficient_1e-10_m3_C": -0.994}]}, "magnetoresistance": {"about": "The rise of the resistivity in a field, in % and to no finer than 0.001, for equal paths. It depends only on the field times the path. A mean is over fields and currents along x, y and z. These values have no lab check.", "transverse_mean": {"r²SCAN": {"100 T nm": 1.9, "1000 T nm": 42.0}, "PBEsol": {"100 T nm": 1.9, "1000 T nm": 41.0}, "LAK": {"100 T nm": 2.1, "1000 T nm": 43.0}, "HSE06": {"100 T nm": 1.8, "1000 T nm": 39.0}, "r²SCAN with spin–orbit coupling": {"100 T nm": 1.9, "1000 T nm": 46.0}}, "longitudinal_mean": {"r²SCAN": {"100 T nm": 1.1, "1000 T nm": 17.0}, "PBEsol": {"100 T nm": 1.0, "1000 T nm": 17.0}, "LAK": {"100 T nm": 1.3, "1000 T nm": 19.0}, "HSE06": {"100 T nm": 1.0, "1000 T nm": 16.0}, "r²SCAN with spin–orbit coupling": {"100 T nm": 0.79, "1000 T nm": 14.0}}, "in_r²SCAN_at_100_T_nm": {"field along x": {"current along x": 1.1, "current along y": 1.3, "current along z": 1.9}, "field along y": {"current along x": 1.3, "current along y": 0.92, "current along z": 1.3}, "field along z": {"current along x": 3.0, "current along y": 2.6, "current along z": 1.2}}}, "Fermi_surface": {"r²SCAN": {"rho_lambda_1e-16_ohm_m2": {"along a": 17.1, "along b": 9.34, "along c": 20.0, "mean": 13.9}, "mean_speed_1e5_m_s": 5.53, "ballistic_conductance_1e15_S_m2": {"(001)": 0.402, "(100)": 0.477, "(010)": 0.705, "(110)": 0.549, "(101)": 0.472, "(011)": 0.557, "(111)": 0.519}}, "PBEsol": {"rho_lambda_1e-16_ohm_m2": {"along a": 17.4, "along b": 9.3, "along c": 20.4, "mean": 14.0}, "mean_speed_1e5_m_s": 5.32, "ballistic_conductance_1e15_S_m2": {"(001)": 0.394, "(100)": 0.471, "(010)": 0.705, "(110)": 0.546, "(101)": 0.465, "(011)": 0.556, "(111)": 0.514}}, "LAK": {"rho_lambda_1e-16_ohm_m2": {"along a": 16.9, "along b": 9.44, "along c": 19.8, "mean": 13.9}, "mean_speed_1e5_m_s": 5.4, "ballistic_conductance_1e15_S_m2": {"(001)": 0.41, "(100)": 0.481, "(010)": 0.702, "(110)": 0.547, "(101)": 0.474, "(011)": 0.553, "(111)": 0.518}}, "HSE06": {"rho_lambda_1e-16_ohm_m2": {"along a": 17.8, "along b": 9.52, "along c": 20.6, "mean": 14.3}, "mean_speed_1e5_m_s": 6.4, "ballistic_conductance_1e15_S_m2": {"(001)": 0.386, "(100)": 0.461, "(010)": 0.69, "(110)": 0.534, "(101)": 0.457, "(011)": 0.546, "(111)": 0.503}}, "r²SCAN with spin–orbit coupling": {"rho_lambda_1e-16_ohm_m2": {"along a": 19.0, "along b": 10.4, "along c": 20.9, "mean": 15.2}, "mean_speed_1e5_m_s": 5.23, "ballistic_conductance_1e15_S_m2": {"(001)": 0.372, "(100)": 0.424, "(010)": 0.631, "(110)": 0.503, "(101)": 0.431, "(011)": 0.514, "(111)": 0.479}}}, "at_0_K": {"Hall_coefficient_1e-10_m3_C": {"r²SCAN": {"equal_mean_free_paths": {"field along a": -0.491, "field along b": 0.698, "field along c": 0.716, "mean": 0.308}, "equal_relaxation_times": {"field along a": -3.05, "field along b": -1.08, "field along c": -1.26, "mean": -1.8}}}, "largest_change_of_a_component_with_finer_meshes_and_sheets_in_r²SCAN": {"equal_mean_free_paths": {"1e-10_m3_C": 0.007, "percent_of_the_largest_component": 1.0}, "equal_relaxation_times": {"1e-10_m3_C": 0.006, "percent_of_the_largest_component": 0.2}}}, "copper_calculated_likewise": {"Hall_coefficient_at_295_K_1e-10_m3_C": {"with_the_phonons'_scattering": {"r²SCAN": -0.399, "PBEsol": -0.389, "RPBE": -0.477}, "equal_mean_free_paths": {"r²SCAN": -0.357, "PBEsol": -0.358, "LAK": -0.35, "HSE06": -0.375}, "equal_relaxation_times": {"r²SCAN": -0.452, "PBEsol": -0.453, "LAK": -0.444, "HSE06": -0.472}}, "transverse_magnetoresistance_at_100_T_nm_percent": {"r²SCAN": 0.027, "PBEsol": 0.027, "LAK": 0.027, "HSE06": 0.028}}, "structure_in_r²SCAN": {"conventional_cell": {"lengths_A": [4.8404, 6.1386, 4.917], "angles_deg": [90.0, 90.0, 90.0]}, "primitive_vectors_A": [[4.8404, 0.0, 0.0], [0.0, 6.1386, 0.0], [0.0, 0.0, 4.917]], "fractional_sites": [["Zr", 0.0, 0.0, 0.1613], ["Zr", 0.5, 0.5, 0.8387], ["Au", 0.0, 0.5, 0.1605], ["Au", 0.5, 0.0, 0.8395], ["Au", 0.0, 0.2535, 0.6651], ["Au", 0.0, 0.7465, 0.6651], ["Au", 0.5, 0.7535, 0.3349], ["Au", 0.5, 0.2465, 0.3349]]}, "notes_on_the_results": {"doubts": ["In HSE06 the program warned of a possible lower state, with a gap or unpaired spins, though true metals can get that warning too. None was searched for.", "The mean Hall coefficient's sign depends on the scattering: r²SCAN's for equal paths is the opposite of that for equal times and the phonons' own scattering in r²SCAN, and so may be wrong.", "In r²SCAN its bands' parts of the mean Hall coefficient for equal paths nearly cancel, so unequal scattering could change even its sign.", "In r²SCAN its ρλ differs 2.1-fold between directions, so a polycrystal's Hall coefficient can lie far from this mean."]}, "run_times": ["r²SCAN relaxation of the crystal, with a search for lower electronic states, in our DFT code (8 atoms): 241 s on 32 vCPUs (Intel Xeon).", "r²SCAN Fermi sheets at 295 K, with their orbits in a magnetic field, in our DFT code, in which at least one calculation stopped for want of memory: 167 s on 16 vCPUs (Intel Xeon).", "r²SCAN Fermi sheets at 295 K, with their orbits in a magnetic field, in our DFT code (8 atoms): 55 s on 16 vCPUs (AMD EPYC).", "r²SCAN Fermi sheets at 0 K, with their orbits in a magnetic field, in our DFT code, 2 runs (8 atoms): 58 to 75 s each on 16 vCPUs (AMD EPYC, Intel Xeon).", "PBEsol Fermi sheets at 295 K, with their orbits in a magnetic field, in our DFT code, in which at least one calculation stopped for want of memory: 65 s on 16 vCPUs (AMD EPYC).", "PBEsol Fermi sheets at 295 K, with their orbits in a magnetic field, in our DFT code (8 atoms): 79 s on 16 vCPUs (Intel Xeon).", "LAK Fermi sheets at 295 K, with their orbits in a magnetic field, in our DFT code, in which at least one calculation stopped for want of memory: 109 s on 16 vCPUs (Intel Xeon).", "LAK Fermi sheets at 295 K, with their orbits in a magnetic field, in our DFT code (8 atoms): 99 s on 16 vCPUs (AMD EPYC 9755).", "HSE06 Fermi sheets at 295 K, with their orbits in a magnetic field, in our DFT code, in which at least one calculation stopped for want of memory: 128 s on 16 vCPUs (AMD EPYC).", "HSE06 Fermi sheets at 295 K, with their orbits in a magnetic field, in our DFT code (8 atoms): 64 s on 16 vCPUs (Intel Xeon).", "r²SCAN with spin–orbit coupling Fermi sheets at 295 K, with their orbits in a magnetic field, in our DFT code, in which at least one calculation stopped for want of memory: 282 s on 16 vCPUs (AMD EPYC 9755).", "r²SCAN with spin–orbit coupling Fermi sheets at 295 K, with their orbits in a magnetic field, in our DFT code (8 atoms): 150 s on 16 vCPUs (Intel Xeon).", "r²SCAN phonons and their Hall coefficient, in our DFT code (8 atoms): 2,429 s on 32 vCPUs (Intel Xeon).", "r²SCAN Fermi sheets at 295 K, for the sum over their triangles, in our DFT code (8 atoms): 159 s on 16 vCPUs (AMD EPYC).", "PBEsol Fermi sheets at 295 K, for the sum over their triangles, in our DFT code (8 atoms): 59 s on 16 vCPUs (Intel Xeon).", "LAK Fermi sheets at 295 K, for the sum over their triangles, in our DFT code (8 atoms): 66 s on 16 vCPUs (Intel Xeon).", "HSE06 Fermi sheets at 295 K, for the sum over their triangles, in our DFT code, 2 runs (8 atoms): 84 to 420 s each on 16 vCPUs (AMD EPYC).", "r²SCAN with spin–orbit coupling Fermi sheets at 295 K, for the sum over their triangles, in our DFT code, 2 runs (8 atoms): 89 to 914 s each on 16 vCPUs (AMD EPYC, Intel Xeon)."]}